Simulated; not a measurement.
{"material": "amorphous SiO₂/largely crystalline HfO₂ with an oxide layer of 50% Sr and 50% Y", "family": "dipole layers between amorphous silica and largely crystalline hafnia", "design": {"dopant": "Sr", "codopant": "Y", "share": 50}, "added_cations_1e14_per_cm2": {"Sr": 3.63, "Y": 3.63}, "method": "Learned potentials made this structure. NEP89 quenched the two films, and PET-MAD relaxed them, and then, with every mass set to 25 u, melted the middle of the stack at 5000 K, held it at 3200 K for 4.5 ps, cooled it to 1400 K in 9 ps and then to 100 K, and relaxed it. r²SCAN at 500 eV (PAW, Γ point, dipole correction) then relaxed it for up to 12 steps, towards 0.12 eV/Å. Atoms tagged 0 stayed where the potentials put them, and those tagged 2 moved as one body. The undoped stacks' and crystalline oxides' values were calculated beforehand in the DFT code, with the same PAW files. A threshold shift is the vacuum step of a blank, which is the same stack with a layer of HfO₂, less this stack's.", "check_against_measurements": "This method missed its check: for six elements, differences between mean shifts were 0.32 V off, where 0.25 was allowed and predicting no change gives 0.44. That supports a large change's direction, and not its size. The other quantities are unchecked. Measured with Sr alone, in other stacks: the most negative of five caps of unknown dose (Kirsch et al., Applied Physics Letters, 2008), whose shifts were 0.25 to 0.6 V in size (Sivasubramani et al., VLSI Symposium 2007). Measured with Y alone, in other stacks: −0.14 V for 0.1 nm of its oxide, and −0.22 V for 0.7 nm (Zheng et al., IEEE Transactions on Electron Devices, 2022).", "limits": "There is no silicon channel, gate metal or fixed charge, and the layer was put at the interface by hand. The potentials have no explicit long-range electrostatics. PET-MAD's energies favour large dipoles more than r²SCAN's do, so it probably exaggerates differences between layers. The slab's free faces can set its gap. The melt's height is fixed by an assumed volume for each oxide, which the added thickness mostly repeats.", "note": "This is one small glass. Its step scatters from glass to glass by 0.6 to 1.2 V, depending on the layer, so only the mean of many is a prediction. A state's shares are as the DFT code divides it among the atoms, and another division would give other shares.", "zero_of_the_shifts": "The blank only adds HfO₂ to HfO₂, which should shift nothing, yet its vacuum step lies 0.26 ± 0.05 V from that of the stack with no layer, for an unknown cause. So the zero of these shifts is unsure by about that much, and those from the blank were mostly more negative than the measured ones.", "threshold_shift_of_all_cells_V": {"mean": -0.611, "standard_error": 0.078, "cells": 128, "mean_from_the_stack_with_no_layer": -0.346}, "r2SCAN": {"vacuum_step_hafnia_less_silica_eV": -0.949, "slab_gap_eV": 3.734, "highest_filled_state_shares": {"O": 0.94, "Si": 0.04, "Hf": 0.0, "Y": 0.01, "Sr": 0.0}, "lowest_empty_state_shares": {"O": 0.42, "Si": 0.01, "Hf": 0.57, "Y": 0.0, "Sr": 0.0}, "threshold_shift_V": 0.495, "largest_force_left_eV_per_angstrom": 0.09, "dopants": {"Sr": {"effective_coordination_number": 5.17, "oxygen_bond_angstrom": 2.528, "share_of_its_oxygens_on_Si": 0.59, "share_of_its_oxygens_on_Hf": 0.65}, "Y": {"effective_coordination_number": 5.13, "oxygen_bond_angstrom": 2.247, "share_of_its_oxygens_on_Si": 0.79, "share_of_its_oxygens_on_Hf": 0.42}}, "Si_O_Si_bridges": 35, "oxygens_on_one_Si": 26, "O_O_bonds": 0}, "structure_from_the_learned_potentials": {"cell_angstrom": [10.5, 10.5, 29.0], "elements": "O O Si Si Si O O O Si O O Si O O Si O Si O Si Si O O O O O Si O Si O O O O Si O Si Si O O Si O O O O Si O O O O O O Si O O Si O O O O O O Si O Si O Si Si O O O Si Si O O O O O O O Hf O O Hf O Hf O Hf Hf O Hf O Hf Hf O O Hf O O O Hf O O O O O O Hf O O Hf O O Hf O O Hf O Hf O Hf O Hf Hf Hf O Hf O Hf O O O Hf O O O O O O O O O Hf O O Hf Y O Y O O Y Sr O Sr Sr O Sr Y O O O O O", "tags": "111000111001100110111010000111100000001000100111101011110011111010111000221111211121221112211211222122211221112111112111122122111212121122111112111111111111111111", "positions_angstrom": [[4.916, 9.456, 10.613], [8.432, 0.628, 12.029], [10.018, 6.18, 10.099], [5.177, 0.056, 6.807], [10.236, 8.836, 7.192], [8.065, 0.122, 8.506], [6.901, 5.585, 12.119], [1.53, 0.52, 10.869], [5.67, 10.059, 18.031], [1.141, 4.42, 7.586], [4.697, 5.555, 5.626], [10.27, 3.035, 10.575], [8.836, 2.366, 10.17], [2.021, 5.082, 5.221], [1.091, 3.98, 6.02], [2.67, 2.174, 12.74], [1.4, 1.332, 12.327], [6.965, 6.523, 6.769], [7.668, 1.792, 11.206], [4.902, 5.216, 9.396], [0.972, 6.304, 9.335], [5.476, 10.496, 8.369], [5.233, 6.786, 9.787], [4.266, 1.364, 6.407], [8.49, 2.088, 6.777], [3.159, 6.142, 5.752], [2.283, 10.496, 5.436], [5.088, 0.399, 9.862], [10.004, 4.624, 10.587], [1.119, 2.674, 9.694], [5.474, 4.2, 10.496], [9.384, 10.019, 6.396], [2.674, 8.983, 5.95], [4.204, 9.258, 6.527], [2.622, 1.268, 6.42], [8.585, 3.684, 6.433], [8.774, 4.814, 7.613], [2.877, 6.382, 7.339], [2.149, 1.365, 9.578], [6.706, 0.15, 6.2], [2.934, 7.616, 5.068], [1.292, 8.655, 6.781], [0.127, 2.462, 12.088], [8.154, 0.487, 6.928], [1.854, 2.555, 5.841], [7.135, 8.171, 11.231], [3.264, 4.976, 9.404], [5.738, 8.462, 18.262], [4.742, 7.564, 12.3], [9.471, 7.399, 7.0], [6.062, 4.208, 12.012], [7.084, 4.106, 5.842], [10.112, 8.432, 15.085], [7.987, 4.61, 15.314], [6.344, 1.188, 10.501], [0.792, 0.434, 13.52], [10.009, 3.853, 5.587], [5.543, 4.683, 7.99], [5.203, 1.224, 14.31], [8.652, 6.652, 9.251], [5.519, 7.947, 10.954], [4.857, 4.189, 13.053], [1.056, 2.475, 16.413], [2.164, 1.002, 7.979], [8.607, 8.925, 15.26], [2.068, 5.464, 8.402], [8.046, 3.031, 14.988], [3.758, 1.35, 9.925], [7.096, 0.278, 17.699], [8.352, 6.4, 7.632], [6.032, 5.204, 6.516], [10.206, 9.215, 8.773], [9.409, 3.226, 22.288], [1.903, 10.087, 21.669], [9.721, 10.19, 18.478], [8.209, 8.342, 16.801], [7.624, 8.131, 14.196], [3.281, 5.121, 15.225], [3.346, 8.487, 22.117], [5.37, 7.662, 15.738], [5.212, 5.952, 17.974], [8.903, 4.952, 18.754], [9.988, 8.57, 23.932], [5.958, 3.608, 21.18], [1.934, 1.492, 23.594], [3.115, 1.45, 21.931], [9.036, 8.322, 18.832], [5.046, 5.611, 21.035], [6.754, 6.846, 16.806], [4.163, 3.269, 22.083], [8.72, 1.308, 22.083], [0.883, 10.408, 19.818], [7.562, 6.649, 18.761], [6.844, 4.643, 22.828], [6.112, 0.0, 21.09], [4.694, 2.712, 16.722], [9.8, 6.92, 22.046], [7.246, 7.633, 23.859], [5.971, 6.507, 22.907], [6.448, 5.017, 15.79], [9.914, 10.062, 21.792], [1.538, 3.442, 21.794], [2.015, 8.538, 23.747], [6.493, 1.88, 21.994], [4.949, 0.256, 19.348], [0.66, 6.813, 23.507], [1.757, 6.702, 21.809], [2.481, 1.643, 20.028], [5.887, 7.206, 19.925], [2.374, 4.96, 19.968], [1.926, 4.918, 23.817], [5.668, 3.936, 17.848], [10.298, 1.424, 16.402], [7.401, 3.002, 17.737], [8.764, 1.504, 18.502], [9.902, 3.28, 18.381], [8.753, 5.13, 22.048], [1.809, 2.885, 17.888], [1.002, 3.375, 19.777], [7.782, 1.089, 20.15], [1.674, 6.834, 19.532], [3.057, 5.063, 22.108], [0.546, 3.275, 23.488], [3.332, 7.881, 20.168], [8.416, 8.43, 22.454], [9.93, 1.31, 23.776], [3.633, 6.729, 16.222], [10.155, 4.889, 20.38], [7.579, 8.861, 20.198], [7.413, 10.223, 22.452], [3.362, 1.388, 17.99], [9.95, 5.101, 23.829], [2.418, 1.58, 15.989], [5.43, 8.278, 21.67], [7.413, 6.731, 21.432], [2.06, 10.393, 18.19], [3.976, 6.654, 23.169], [4.341, 10.411, 22.355], [8.67, 5.307, 16.659], [10.155, 6.584, 18.403], [8.175, 6.875, 12.7], [4.986, 3.091, 19.445], [10.308, 1.624, 20.207], [0.722, 10.16, 23.382], [6.555, 1.483, 15.846], [8.705, 5.514, 14.151], [8.716, 9.572, 10.143], [0.736, 3.654, 15.39], [2.21, 6.915, 17.603], [9.485, 1.563, 14.065], [1.46, 9.798, 15.742], [8.218, 0.005, 15.079], [0.37, 6.084, 15.878], [3.185, 5.996, 12.945], [0.382, 8.441, 19.849], [4.995, 9.292, 14.009], [3.754, 2.832, 14.478], [9.808, 7.069, 11.468], [2.804, 7.865, 14.857], [4.655, 0.034, 16.859], [7.616, 4.327, 20.228], [7.161, 3.002, 12.16]]}, "structure_after_r2SCAN": {"cell_angstrom": [10.5, 10.5, 29.0], "elements": "O O Si Si Si O O O Si O O Si O O Si O Si O Si Si O O O O O Si O Si O O O O Si O Si Si O O Si O O O O Si O O O O O O Si O O Si O O O O O O Si O Si O Si Si O O O Si Si O O O O O O O Hf O O Hf O Hf O Hf Hf O Hf O Hf Hf O O Hf O O O Hf O O O O O O Hf O O Hf O O Hf O O Hf O Hf O Hf O Hf Hf Hf O Hf O Hf O O O Hf O O O O O O O O O Hf O O Hf Y O Y O O Y Sr O Sr Sr O Sr Y O O O O O", "tags": "111000111001100110111010000111100000001000100111101011110011111010111000221111211121221112211211222122211221112111112111122122111212121122111112111111111111111111", "positions_angstrom": [[4.922, 9.429, 10.604], [8.475, 0.602, 11.922], [10.023, 6.165, 10.076], [5.177, 0.056, 6.807], [10.236, 8.836, 7.192], [8.065, 0.122, 8.506], [6.856, 5.554, 12.022], [1.485, 0.439, 10.756], [5.662, 9.863, 17.756], [1.141, 4.42, 7.586], [4.697, 5.555, 5.626], [10.288, 3.015, 10.532], [8.859, 2.373, 10.091], [2.021, 5.082, 5.221], [1.091, 3.98, 6.02], [2.665, 2.085, 12.549], [1.385, 1.234, 12.212], [6.965, 6.523, 6.769], [7.7, 1.774, 11.126], [4.895, 5.213, 9.378], [0.969, 6.312, 9.314], [5.476, 10.496, 8.369], [5.264, 6.778, 9.708], [4.266, 1.364, 6.407], [8.49, 2.088, 6.777], [3.159, 6.142, 5.752], [2.283, 10.496, 5.436], [5.09, 0.378, 9.864], [10.042, 4.611, 10.58], [1.162, 2.678, 9.687], [5.431, 4.156, 10.451], [9.384, 10.019, 6.396], [2.674, 8.983, 5.95], [4.204, 9.258, 6.527], [2.622, 1.268, 6.42], [8.585, 3.684, 6.433], [8.774, 4.814, 7.613], [2.877, 6.382, 7.339], [2.163, 1.35, 9.561], [6.706, 0.15, 6.2], [2.934, 7.616, 5.068], [1.292, 8.655, 6.781], [0.133, 2.396, 12.027], [8.154, 0.487, 6.928], [1.854, 2.555, 5.841], [7.116, 8.125, 11.229], [3.253, 4.99, 9.416], [5.747, 8.272, 18.014], [4.668, 7.452, 12.193], [9.471, 7.399, 7.0], [6.062, 4.153, 11.944], [7.084, 4.106, 5.842], [10.039, 8.174, 14.775], [7.987, 4.436, 15.077], [6.35, 1.174, 10.475], [0.822, 0.302, 13.392], [10.009, 3.853, 5.587], [5.543, 4.683, 7.99], [5.17, 1.052, 14.05], [8.648, 6.637, 9.248], [5.506, 7.905, 10.913], [4.868, 4.091, 12.993], [1.042, 2.2, 16.196], [2.164, 1.002, 7.979], [8.581, 8.74, 15.092], [2.068, 5.464, 8.402], [7.99, 2.851, 14.792], [3.759, 1.32, 9.93], [7.074, 0.103, 17.42], [8.352, 6.4, 7.632], [6.032, 5.204, 6.516], [10.206, 9.215, 8.773], [9.385, 2.99, 22.008], [1.88, 9.851, 21.39], [9.698, 9.932, 18.253], [8.225, 8.183, 16.634], [7.485, 7.854, 14.222], [3.095, 4.877, 15.046], [3.322, 8.251, 21.838], [5.213, 7.507, 15.542], [5.15, 5.768, 17.669], [8.868, 4.705, 18.471], [9.964, 8.334, 23.653], [5.937, 3.373, 20.909], [1.91, 1.256, 23.314], [3.091, 1.214, 21.652], [9.021, 8.067, 18.609], [5.028, 5.38, 20.757], [6.694, 6.743, 16.49], [4.139, 3.033, 21.804], [8.697, 1.072, 21.804], [0.864, 10.162, 19.552], [7.514, 6.399, 18.454], [6.821, 4.407, 22.549], [6.091, -0.256, 20.817], [4.7, 2.508, 16.461], [9.776, 6.684, 21.767], [7.223, 7.398, 23.579], [5.947, 6.271, 22.628], [6.458, 4.9, 15.516], [9.89, 9.826, 21.513], [1.515, 3.206, 21.515], [1.991, 8.302, 23.468], [6.453, 1.636, 21.69], [4.942, 0.063, 19.067], [0.637, 6.577, 23.228], [1.734, 6.466, 21.529], [2.48, 1.436, 19.748], [5.875, 6.96, 19.646], [2.362, 4.724, 19.69], [1.903, 4.682, 23.537], [5.656, 3.755, 17.576], [10.288, 1.145, 16.292], [7.401, 2.842, 17.513], [8.772, 1.274, 18.233], [9.911, 3.061, 18.104], [8.73, 4.894, 21.769], [1.823, 2.708, 17.605], [0.989, 3.156, 19.505], [7.793, 0.83, 19.88], [1.594, 6.586, 19.298], [3.034, 4.827, 21.829], [0.522, 3.039, 23.209], [3.261, 7.673, 19.899], [8.393, 8.194, 22.174], [9.906, 1.074, 23.496], [3.544, 6.485, 16.028], [10.145, 4.674, 20.102], [7.554, 8.619, 19.943], [7.39, 9.988, 22.172], [3.369, 1.178, 17.748], [9.926, 4.865, 23.549], [2.399, 1.32, 15.759], [5.407, 8.042, 21.391], [7.392, 6.498, 21.153], [2.059, 10.178, 17.94], [3.952, 6.418, 22.89], [4.318, 10.175, 22.076], [8.718, 5.076, 16.397], [10.133, 6.343, 18.154], [8.16, 6.788, 12.626], [4.967, 2.89, 19.153], [10.311, 1.394, 19.922], [0.698, 9.924, 23.102], [6.54, 1.274, 15.558], [8.75, 5.298, 13.908], [8.707, 9.527, 10.136], [0.59, 3.241, 15.062], [2.125, 6.733, 17.366], [9.556, 1.497, 13.985], [1.371, 9.526, 15.576], [8.26, -0.185, 14.863], [0.379, 5.803, 15.568], [3.121, 5.823, 12.735], [0.354, 8.207, 19.621], [4.698, 9.169, 13.887], [3.739, 2.669, 14.29], [9.81, 7.049, 11.437], [2.68, 7.611, 14.65], [4.645, -0.183, 16.578], [7.607, 4.092, 19.978], [7.199, 2.992, 12.069]]}, "run_times": ["melt and quench of 2 cells with the learned potential PET-MAD, 64 runs (162 atoms): 1,998 to 7,492 s each on 4 vCPUs (AMD EPYC, Intel Xeon).", "r²SCAN relaxation, 128 runs (162 atoms): 122 to 1,138 s each on 16 vCPUs (AMD EPYC, Intel Xeon).", "HSE06 single point, 4 runs (162 atoms): 464 to 1,174 s each on 16 vCPUs (AMD EPYC, Intel Xeon)."]}